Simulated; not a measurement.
{"formula": "HfTaZn4", "space_group": "F-43m", "property": "relaxed structure and formation energy", "method": {"name": "r²SCAN", "program": "dft", "known_error": "On alloys and other crystals with few anions or none in our tests, it missed measured formation enthalpies by 0.05 eV per atom and volumes by 1.5% on average. Its competing phases and elements may have used any of our builds. Put on one zero, their energies agreed within 0.13 meV per atom in nine of ten, but about one magnetic run in fifty ended in another state."}, "notes": ["A learned potential took the relaxation's first steps, and DFT finished it. No distortion of lower symmetry was looked for, except any that an order of spins or orbitals brings, so the crystal may be unstable against one.", "The values with spin–orbit coupling rest on a further run, with no atom moved and the spins started along c. All the others leave it out.", "The hull is built from a list of measured and predicted phases of these elements, in the same method. Most of those were relaxed by a learned potential and then loosely by DFT, which in a few left the potential's cell as it was.", "In our tests the cohesive energies of 22 transition metals missed by 0.4 eV per atom on average, and a compound carries its elements' errors in proportion.", "The states at the Fermi level are averaged over about 0.1 eV.", "The formation energy is relative to hcp Hf, bcc Ta and hcp Zn.", "Our list of phases has no other structure of this formula, so none was compared.", "The magnetic orders were compared without spin–orbit coupling, which is strong on Ta, and can change which is lowest.", "r²SCAN can give a metal moments that are too large, or that the real one lacks, and can choose the wrong order."], "caution": "Some of these results are doubtful; see the notes after them.", "structure": {"cell": {"a": 7.164}, "sites": [["Hf", "4a", 0, 0, 0], ["Ta", "4c", 0.25, 0.25, 0.25], ["Zn", "16e", 0.6246, 0.6246, 0.6246]], "relaxed_in": "r²SCAN", "before_relaxation": {"source": "a calculated one from the Alexandria database", "space_group": "F-43m", "cell": {"a": 7.229}, "sites": [["Hf", "4a", 0, 0, 0], ["Ta", "4c", 0.25, 0.25, 0.25], ["Zn", "16e", 0.6247, 0.6247, 0.6247]]}}, "values": {"formation_energy_eV_per_atom": -0.194, "energy_above_hull_meV_per_atom": 30, "cohesive_energy_eV_per_atom": 3.56, "band_gap_eV": 0.0, "states_at_fermi_level_per_eV_per_atom": 0.52, "unenhanced_sommerfeld_coefficient_mJ_per_K2_per_mol_of_atoms": 1.22, "density_g_per_cm3": 11.22, "volume_Å3_per_atom": 15.32, "magnetic_order": "antiferromagnetic", "kind_of_order_is_decided_in_this_method": true, "net_moment_μB_per_formula_unit": 0.0, "formation_energy_with_spin_orbit_eV_per_atom": -0.194, "band_gap_with_spin_orbit_eV": 0.0, "states_at_fermi_level_with_spin_orbit_per_eV_per_atom": 0.52, "dimensions_of_bonding": 3, "is_polar": false, "nearest_neighbours_Å": {"Zn–Zn": 2.52, "Hf–Zn": 2.97, "Ta–Zn": 2.97}, "neighbours": {"Hf": "12 Zn at 2.97 Å and 4 Ta at 3.10 Å", "Ta": "12 Zn at 2.97 Å and 4 Hf at 3.10 Å", "Zn": "6 Zn (3 at 2.52 and 3 at 2.54 Å), 3 Ta at 2.97 Å and 3 Hf at 2.97 Å [icosahedron]"}, "lowest_mixture_of_other_formulas": [{"formula": "HfZn2", "space_group": "Fd-3m", "share_of_atoms": 0.5, "formation_energy_eV_per_atom": -0.288, "structure_is_from": "the Materials Project"}, {"formula": "TaZn2", "space_group": "P6_3/mmc", "share_of_atoms": 0.5, "formation_energy_eV_per_atom": -0.16, "structure_is_from": "the Materials Project"}], "energy_above_that_mixture_meV_per_atom": 30}, "notes_on_the_results": {"notes": ["In its magnetic order, a distortion strains the crystal by up to 0.7% and shifts atoms by up to 0.02 Å, which is averaged out in the structure that is given."]}, "run_times": {"relaxation_and_ground_state": ["The learned potential PET-MAD, first guess at the structure, which DFT may not use (6 atoms): 11 s on 4 vCPUs (AMD EPYC).", "r²SCAN single point, 13 runs: from 5 s (6 atoms, 7×7×7 k-mesh, light settings) to 35 s (12 atoms, 216 k-points, spin-polarised, light settings) on 4 vCPUs (AMD EPYC), summing to 3.3 min.", "r²SCAN single point, 3 runs (spin-polarised): from 16 s (12 atoms, 512 k-points) to 23 s (24 atoms, 108 k-points, light settings) on 16 vCPUs (AMD EPYC), summing to 57 s.", "r²SCAN relaxation (6 atoms, 432 k-points, spin-polarised, 4 steps): 14 s on 4 vCPUs (AMD EPYC).", "r²SCAN relaxation (12 atoms, 242 k-points, spin-polarised, 5 steps): 18 s on 16 vCPUs (AMD EPYC).", "r²SCAN single point with band energies (12 atoms, 512 k-points, bands at 150 k-points, spin-polarised): 38 s on 16 vCPUs (AMD EPYC).", "r²SCAN single point with density of states (12 atoms, 108 k-points, 864-point k-mesh for the density of states, spin-polarised): 17 s on 16 vCPUs (AMD EPYC).", "r²SCAN+SOC single point with density of states (12 atoms, 108 k-points, 864-point k-mesh for the density of states): 87 s on 16 vCPUs (AMD EPYC).", "Together these used 73 vCPU-minutes."]}}